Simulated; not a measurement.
{"formula": "AgBSe2", "space_group": "C2/m", "property": "refractive index and optical absorption", "method": {"name": "r²SCAN+rVV10 by independent particles, moved to HSE06's gap, without excitons, local fields, phonons or spin–orbit coupling", "program": "dft", "known_error": "In our tests on 54 crystals with direct gaps over 1.2 eV, it missed the refractive index measured below the gap by 3% on average, while Abbe numbers were about a quarter too high, and absorption near the edge was often only half the measured."}, "notes": ["Local fields would lower the index and the absorption most for light polarised perpendicular to its layers. In our tests on four layered semiconductors, that index less the one within the layers was 0.2 to 0.6 too high, so a large birefringence may be half the real one, and a small one many times too small or of the wrong sign.", "The onsets share the error of HSE06's gap. In our tests on 80 compounds of Cu or Ag, HSE06 missed the measured gap by 0.35 eV on average, and was usually too narrow.", "The remaining notes are on the crystal's structure and ground state.", "r²SCAN+rVV10 puts Cu's and Ag's filled d levels too high, so such a compound's gap is typically 0.6 to 1.1 eV too narrow, and can close."], "caution": "Some of these results are doubtful; see the notes after them.", "structure": {"cell": {"a": 11.867, "b": 8.044, "c": 4.133, "beta": 102.74}, "sites": [["Ag", "4e", 0.25, 0.25, 0], ["B", "4i", 0.0965, 0, 0.4394], ["Se", "4h", 0, 0.1937, 0.5], ["Se", "4i", 0.2532, 0, 0.3834]], "relaxed_in": "r²SCAN+rVV10", "starting_structure": "a calculated one from the Alexandria database"}, "values": {"refractive_index_at_long_wavelengths": 2.42, "electronic_permittivity": 5.88, "refractive_index_at_589_nm": 2.65, "refractive_index_at_589_nm_by_polarisation": {"at 35° from c": 2.39, "along b": 2.65, "at 22° from a": 2.88}, "birefringence_at_long_wavelengths": 0.362, "birefringence_at_589_nm": 0.49, "abbe_number": null, "onset_of_direct_absorption_at_1_per_μm_eV": 2.46, "onset_above_band_gap_eV": 0.8, "onset_of_direct_absorption_at_10_per_μm_eV": 3.19, "direct_absorption_at_589_nm_per_μm": 0.02, "efficiency_of_an_ideal_solar_cell_0.5_μm_thick_by_direct_absorption_percent": 9.3}, "ground_state": {"method": "r²SCAN+rVV10", "program": "dft", "energy_above_hull_meV_per_atom": 124, "magnetic_order": "none"}, "notes_on_the_results": {"notes": ["Every transition is moved up by 0.56 eV, which makes the least direct gap 1.90 eV, as in HSE06. The band gap in HSE06 is 1.65 eV, and without phonons nothing is absorbed between the two.", "The transition across r²SCAN+rVV10's least direct gap, at Γ, is forbidden or nearly so: its Kane energy 2|p|²/m is under 0.01 eV. The first transition at that point whose mean Kane energy is 1 eV or more lies 1.05 eV higher.", "Direct absorption that is under 1 per μm, but can still matter in a thick piece, begins at the least direct gap of 1.90 eV.", "Some polarisation reaches 1 per μm at 2.34 eV, and at 2.79 eV all of them do, a spread of 0.45 eV. The first polarisation lies at 8° from c and the last along b, 90° apart.", "Up to 9 eV, the mean ε₂, smoothed, has peaks of 6.6 at 3.7 eV, 5.8 at 5.2 eV, 6.2 at 6.1 eV and 6.0 at 7.4 eV.", "Light of 589 nm lies above the direct gap, so the index there is the real part of a complex one, which we haven't tested and which can change fast with the wavelength. The mean index rises by 0.2676 from 656 to 486 nm, for an Abbe number of 6.2, which doesn't count, since the crystal absorbs at or near those wavelengths.", "Sunlight (AM1.5G) offers 24.0 mA/cm² above the band gap of 1.65 eV, of which a film 500 nm thick on a mirror, with no reflection at its front, absorbs 7.6 by direct transitions. With only the radiative loss of a perfect absorber with that gap, a film's efficiency would be 9.3%.", "The remaining notes are on the crystal's structure and ground state.", "The crystal's relaxation began in space group P1 with 8 atoms in the primitive cell, and ended within 0.03 Å of the higher symmetry of space group C2/m.", "Another structure of this formula, one built by analogy with a form of CuBSe₂, in space group I-42d, lies 78 meV per atom below the crystal."]}, "run_times": {"this_property": ["HSE06 single point (8 atoms, 96 k-points): 36 s on 16 vCPUs (AMD EPYC).", "r²SCAN+rVV10 single point with independent-particle optics, 2 runs (8 atoms, 96 k-points): 51 s (1 k-point for the optics, 13 empty bands) and 11 min (36 empty bands) on 4 vCPUs (AMD EPYC).", "Together these used 56 vCPU-minutes."]}}